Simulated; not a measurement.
{"formula": "NaLiCoCl4", "space_group": "C2", "property": "relaxed structure and formation energy", "method": {"name": "r²SCAN+U+rVV10 (U = 2.3 eV on Co)", "program": "dft", "known_error": "On oxides and halides with a U in our tests, it missed measured formation enthalpies by 0.03 eV per atom and volumes by 2% on average. Its competing phases and elements may have used any of our builds. Put on one zero, their energies agreed within 0.13 meV per atom in nine of ten, but about one magnetic run in fifty ended in another state."}, "notes": ["The hull is built from a list of measured and predicted phases of these elements, in the same method. Most of those were relaxed by a learned potential and then loosely by DFT, which in a few left the potential's cell as it was.", "The energies of the metals with a U, and of O₂, F₂ and Cl₂, each have a shift that is fitted to measured formation enthalpies.", "A label such as Cl1 counts that element's sites, in the structure's order.", "The formation energy is relative to bcc Na, bcc Li, Co's fitted energy and Cl₂'s fitted energy.", "Our list of phases has no other structure of this formula, so none was compared.", "Its gap is called direct or indirect in the zone of the magnetic cell, which is twice as large as the crystal's primitive cell and folds its bands.", "In our tests on five chlorides and bromides, the gap in r²SCAN with a U was up to 1.5 eV too narrow.", "r²SCAN+U+rVV10 can choose the wrong magnetic order, or give one to a crystal that really has none."], "caution": "Some of these results are doubtful; see the notes after them.", "values": {"formation_energy_eV_per_atom": -1.58, "energy_above_hull_meV_per_atom": 63, "band_gap_eV": 3.49, "gap_is_direct": false, "least_direct_gap_eV": 3.5, "density_g_per_cm3": 2.48, "volume_Å3_per_atom": 22.04, "magnetic_order": "antiferromagnetic", "kind_of_order_is_decided_in_this_method": true, "net_moment_μB_per_formula_unit": 0.0, "dimensions_of_bonding": 3, "is_polar": true, "nearest_neighbours_Å": {"Co–Cl": 2.29, "Li–Cl": 2.39, "Na–Cl": 2.69}, "neighbours": {"Na": "6 Cl (2 at 2.69, 2 at 2.74 and 2 at 2.83 Å) [NaCl₆ octahedron, angles 80 to 98°]", "Li": "6 Cl (2 at 2.39, 2 at 2.48 and 2 at 3.10 Å) [LiCl₆ octahedron, uneven bonds, angles 77 to 102°]", "Co": "4 Cl (2 at 2.29 and 2 at 2.33 Å) [CoCl₄, with angles of 97, 101, 114 and 148°]", "Cl1": "1 Co at 2.29 Å, 1 Li at 2.39 Å and 1 Na at 2.69 Å", "Cl2": "1 Co at 2.33 Å, 2 Li at 2.48 and 3.10 Å and 2 Na at 2.74 and 2.83 Å"}, "shortest_distances_of_other_pairs_Å": {"Na–Co": 3.51, "Li–Co": 3.6, "Na–Li": 3.64}, "lowest_mixture_of_other_formulas": [{"formula": "CoCl2", "space_group": "R-3m", "share_of_atoms": 0.429, "formation_energy_eV_per_atom": -1.06, "structure_is_from": "the Materials Project"}, {"formula": "LiCl", "space_group": "Fm-3m", "share_of_atoms": 0.286, "formation_energy_eV_per_atom": -2.07, "structure_is_from": "the Materials Project"}, {"formula": "NaCl", "space_group": "Fm-3m", "share_of_atoms": 0.286, "formation_energy_eV_per_atom": -2.091, "structure_is_from": "the Materials Project"}], "energy_above_that_mixture_meV_per_atom": 63}, "structure": {"cell": {"a": 7.896, "b": 7.747, "c": 6.386, "beta": 127.84}, "sites": [["Na", "2a", 0, 0, 0], ["Li", "2a", 0, 0.4702, 0], ["Co", "2b", 0, 0.6838, 0.5], ["Cl", "4c", 0.2269, 0.5228, 0.4678], ["Cl", "4c", 0.2313, 0.7677, 0.9425]], "relaxed_in": "r²SCAN+U+rVV10 (U = 2.3 eV on Co)", "before_relaxation": {"source": "a calculated one from the Alexandria database", "space_group": "I-4", "cell": {"a": 6.287, "c": 9.825}, "sites": [["Na", "2a", 0, 0, 0], ["Li", "2b", 0, 0, 0.5], ["Co", "2c", 0, 0.5, 0.25], ["Cl", "8g", 0.1924, 0.264, 0.3729]]}}, "notes_on_the_results": {"notes": ["A learned potential took the first steps in at least one of the crystal's relaxations, and DFT finished the one that gave this structure. No distortion of lower symmetry was looked for, except any that an order of spins or orbitals brings, so the crystal may be unstable against one.", "The crystal's relaxation began in space group I-4 with 7 atoms in the primitive cell, and didn't keep that symmetry.", "Through its 6 Cl, Na shares edges with 4 Li and 2 Co, and corners with 4 Na (Na–Cl–Na 166°), 2 Li and 2 Co. Through its 6 Cl, Li shares edges with 4 Na and 2 Co, and corners with 2 Na, 4 Li (Li–Cl–Li 165°) and 2 Co. Through its 4 Cl, Co shares edges with 2 Na and 2 Li, and corners with 2 Na and 2 Li.", "Occupations of the d shells' natural orbitals, out of 1 for each spin, with U = 2.3 eV on Co: Co, majority 1.00 × 4, 0.99 and minority 0.99 × 2, 0.15, 0.10, 0.06.", "The electrons with a U may settle in several states, and this is the lowest that a search found in this cell."]}, "run_times": {"relaxation_and_ground_state": ["The learned potential PET-OMat, first guess at the structure, which DFT may not use (7 atoms): 12 s on 4 vCPUs (Intel Xeon).", "r²SCAN+U+rVV10 single point, 21 runs: from 7 s (7 atoms, 60 k-points, light settings) to 20 s (14 atoms, 32 k-points, spin-polarised, light settings) on 4 vCPUs (Intel Xeon), summing to 4.7 min.", "r²SCAN+U+rVV10 single point, 15 runs (spin-polarised): from 6 s (14 atoms, 72 k-points, light settings) to 32 s (14 atoms, 128 k-points) on 16 vCPUs (Intel Xeon), summing to 3.5 min.", "r²SCAN+U+rVV10 search for the lowest filling of the orbitals, 5 runs (spin-polarised, light settings): from 21 s to 73 s (both of those: 14 atoms, 8 k-points) on 4 vCPUs (Intel Xeon), summing to 3.0 min.", "r²SCAN+U+rVV10 search for the lowest filling of the orbitals (14 atoms, 8 k-points, spin-polarised, light settings): 7 s on 16 vCPUs (Intel Xeon).", "r²SCAN+U+rVV10 relaxation, 7 runs (spin-polarised): from 8 s (14 atoms, 30 k-points, 2 steps) to 37 s (14 atoms, 30 k-points, 12 steps) on 16 vCPUs (Intel Xeon), summing to 1.8 min.", "r²SCAN+U+rVV10 single point (7 atoms, 4×4×4 k-mesh, light settings): 11 s on 4 vCPUs (Intel Xeon).", "r²SCAN+U+rVV10 relaxation, 3 runs (spin-polarised, 6 steps): from 31 s (14 atoms, 32 k-points) to 46 s (7 atoms, 60 k-points) on 16 vCPUs (Intel Xeon), summing to 2.0 min.", "r²SCAN+U+rVV10 single point, 21 runs (spin-polarised): from 6 s (7 atoms, 60 k-points) to 66 s (14 atoms, 32 k-points, light settings) on 16 vCPUs (Intel Xeon), summing to 8.9 min.", "r²SCAN+U+rVV10 single point, 3 runs: from 6 s (7 atoms, 60 k-points, light settings) to 29 s (14 atoms, 32 k-points, spin-polarised) on 4 vCPUs (Intel Xeon), summing to 49 s.", "r²SCAN+U+rVV10 single point with band energies, 2 runs (14 atoms, 128 k-points, spin-polarised): 27 s (bands at 21 k-points) and 55 s (bands at 78 k-points) on 16 vCPUs (Intel Xeon).", "Together these used 5.3 vCPU-hours."]}}